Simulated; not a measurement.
{"formula": "MnNpCl5", "space_group": "C2/c", "property": "relaxed structure and formation energy", "method": {"name": "r²SCAN+U (U = 1.7 eV on Mn and 1 eV on Np)", "program": "dft", "known_error": "On 18 oxides and halides of Np and Pu in our tests, each left out of the fit of its elements' energies, it missed measured formation enthalpies by 0.04 eV per atom on average, but, partly against estimated enthalpies, it put some halides 0.05 to 0.27 too low."}, "notes": ["A learned potential took the relaxation's first steps, and DFT finished it. No distortion of lower symmetry was looked for, except any that an order of spins or orbitals brings, so the crystal may be unstable against one.", "The values with spin–orbit coupling rest on a further run, with no atom moved and the spins started along c. All the others leave it out.", "The hull is built from a list of measured and predicted phases of these elements, in the same method. Most of those were relaxed by a learned potential and then loosely by DFT, which in a few left the potential's cell as it was.", "The energies of the metals with a U, and of O₂, F₂ and Cl₂, each have a shift that is fitted to measured formation enthalpies.", "In our tests on halides, partly against estimated enthalpies, the method favoured trivalent Np too much, by up to 0.25 eV per atom, which bears on the energy above the hull.", "A label such as Cl1 counts that element's sites, in the structure's order.", "The formation energy is relative to Mn's fitted energy, Np's fitted energy and Cl₂'s fitted energy.", "Our list of phases has no other structure of this formula, so none was compared.", "The moments on neptunium are the spins alone, without the orbital moment, which opposes the spin and is usually as large or larger. The real moments on neptunium, and their order, may be quite different, or they may vanish.", "Neptunium has no stable isotope, so this crystal is radioactive.", "Its gap is called direct or indirect in the zone of the magnetic cell, which is twice as large as the crystal's primitive cell and folds its bands.", "The formation energy isn't corrected for spin–orbit coupling.", "In our tests on five chlorides and bromides, the gap in r²SCAN with a U was up to 1.5 eV too narrow.", "With spin–orbit coupling a gap in r²SCAN+U is usually too narrow, so it needn't be nearer the real one than the gap without.", "r²SCAN+U can choose the wrong magnetic order, or give one to a crystal that really has none."], "caution": "Some of these results are doubtful; see the notes after them.", "values": {"formation_energy_eV_per_atom": -1.996, "energy_above_hull_meV_per_atom": 112, "band_gap_eV": 2.72, "gap_is_direct": true, "least_direct_gap_eV": 2.72, "density_g_per_cm3": 3.33, "volume_Å3_per_atom": 33.41, "magnetic_order": "antiferromagnetic", "kind_of_order_is_decided_in_this_method": false, "net_moment_μB_per_formula_unit": 0.0, "band_gap_with_spin_orbit_eV": 2.57, "dimensions_of_bonding": 3, "is_polar": false, "nearest_neighbours_Å": {"Mn–Cl": 2.38, "Np–Cl": 2.76}, "neighbours": {"Mn": "4 Cl at 2.38 Å [MnCl₄ tetrahedron, angles 105 to 117°]", "Np": "6 Cl at 2.76 Å [NpCl₆ octahedron]", "Cl1": "2 Np at 2.76 Å (151° apart)", "Cl2": "1 Mn at 2.38 Å and 1 Np at 2.76 Å", "Cl3": "1 Mn at 2.38 Å and 1 Np at 2.76 Å"}, "lowest_mixture_of_other_formulas": [{"formula": "NpCl3", "space_group": "P6_3/m", "share_of_atoms": 0.571, "formation_energy_eV_per_atom": -2.461, "structure_is_from": "the Materials Project"}, {"formula": "MnCl2", "space_group": "R-3m", "share_of_atoms": 0.429, "formation_energy_eV_per_atom": -1.637, "structure_is_from": "the Materials Project"}], "energy_above_that_mixture_meV_per_atom": 112}, "structure": {"cell": {"a": 10.858, "b": 9.605, "c": 10.312, "beta": 119.55}, "sites": [["Mn", "4e", 0, 0.1527, 0.25], ["Np", "4c", 0.25, 0.25, 0], ["Cl", "4e", 0, 0.6772, 0.25], ["Cl", "8f", 0.1201, 0.3042, 0.1665], ["Cl", "8f", 0.1605, 0.0235, 0.4638]], "relaxed_in": "r²SCAN+U (U = 1.7 eV on Mn and 1 eV on Np)", "before_relaxation": {"source": "a calculated one from the Alexandria database", "space_group": "C2/c", "cell": {"a": 10.79, "b": 9.998, "c": 10.249, "beta": 119.78}, "sites": [["Mn", "4e", 0, 0.1397, 0.25], ["Np", "4c", 0.25, 0.25, 0], ["Cl", "4e", 0, 0.6795, 0.25], ["Cl", "8f", 0.1184, 0.2872, 0.1677], ["Cl", "8f", 0.1659, 0.0137, 0.4581]]}}, "notes_on_the_results": {"notes": ["Through its 4 Cl, Mn shares corners with 4 Np. Through its 6 Cl, Np shares corners with 4 Mn and 2 Np (Np–Cl–Np 151°).", "The magnetic order is undecided, since the lowest states are too close to rank with confidence.", "Occupations of the d and f shells' natural orbitals, out of 1 for each spin, with U = 1.7 eV on Mn and 1 eV on Np: Mn, majority 1.00 × 2, 0.99 × 3 and minority 0.07 × 2, 0.06, 0.03 × 2; Np, majority 1.00 × 3, 0.99, 0.04 × 2, 0.01 and minority 0.04 × 2, 0.03, 0.01 × 3, 0.00. These 5f orbitals are found without spin–orbit coupling, which would mix them, so the real states are combinations of them.", "The electrons with a U may settle in several states, and this is the lowest that a search found in this cell."]}, "run_times": {"relaxation_and_ground_state": ["The learned potential PET-OMat, first guess at the structure, which DFT may not use (14 atoms): 7 s on 4 vCPUs (Intel Xeon).", "r²SCAN+U single point, 14 runs (spin-polarised): from 40 s (14 atoms, 18 k-points, light settings) to 11 min (14 atoms, 32 k-points) on 4 vCPUs (Intel Xeon), summing to 32 min.", "r²SCAN+U single point, 6 runs (spin-polarised): from 30 s (28 atoms, 8 k-points, light settings) to 3.9 min (14 atoms, 96 k-points) on 16 vCPUs (Intel Xeon), summing to 11 min.", "r²SCAN+U search for the lowest filling of the orbitals, 2 runs (spin-polarised, light settings): 2.0 min (28 atoms, 4 k-points) and 4.6 min (14 atoms, 9 k-points) on 4 vCPUs (Intel Xeon).", "r²SCAN+U relaxation (14 atoms, 32 k-points, spin-polarised, 10 steps): 13 min on 16 vCPUs (Intel Xeon).", "r²SCAN+U single point with band energies, 3 runs (28 atoms, spin-polarised): from 58 s (8 k-points, bands at 10 k-points) to 2.8 min (48 k-points, bands at 26 k-points) on 16 vCPUs (Intel Xeon), summing to 6.2 min.", "r²SCAN+U+SOC single point with band energies (28 atoms, 8 k-points, bands at 10 k-points): 20 min on 16 vCPUs (Intel Xeon).", "r²SCAN+U+SOC single point with band energies (28 atoms, 8 k-points, with a search for the band edges over many further k-points): 61 min on 32 vCPUs (Intel Xeon).", "Together these used 48 vCPU-hours."]}}